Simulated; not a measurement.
{"formula": "BiSbO3", "space_group": "C2/c", "property": "band gap", "method": {"name": "HSE06, without phonons or spin–orbit coupling, but for the values that name the coupling", "program": "dft", "known_error": "In our tests on 56 compounds of Tl, Pb or Bi, HSE06 without spin–orbit coupling missed the measured gap by 0.5 eV on average, and was usually too wide."}, "notes": ["The change that spin–orbit coupling makes to the gap is from HSE06 made self-consistent with it.", "In our tests on 16 gaps under 4 eV, HSE06 with the coupling was 0.2 eV narrower than measured on average, and it can be 1 eV narrower in an ionic crystal.", "Coordinates of k are in the reciprocal axes of the conventional cell."], "structure": {"cell": {"a": 10.721, "b": 6.058, "c": 10.968, "beta": 104.96}, "sites": [["Bi", "4c", 0.25, 0.25, 0], ["Bi", "4e", 0, 0.238, 0.25], ["Sb", "8f", 0.1314, 0.3323, 0.6403], ["O", "8f", 0.0757, 0.3583, 0.086], ["O", "8f", 0.1399, 0.4459, 0.8135], ["O", "8f", 0.1969, 0.075, 0.3754]], "relaxed_in": "r²SCAN", "starting_structure": "a calculated one from the Alexandria database"}, "values": {"band_gap_eV": 3.07, "gap_type": "direct", "valence_top_at": "zone-boundary point k = (1, 0, 0)", "conduction_bottom_at": "zone-boundary point k = (1, 0, 0)", "least_direct_gap_eV": 3.07, "band_gap_with_spin_orbit_eV": 2.56, "least_direct_gap_with_spin_orbit_eV": 2.56}, "ground_state": {"method": "r²SCAN", "program": "dft", "energy_above_hull_meV_per_atom": 114, "band_gap_eV": 2.45, "band_gap_with_spin_orbit_eV": 1.99, "magnetic_order": "none"}, "notes_on_the_results": {"notes": ["The remaining notes are on the crystal's structure and ground state.", "Another structure of this formula, one built by analogy with a form of SbAsO₃, in space group P2_1/c, lies 47 meV per atom below the crystal."]}, "run_times": {"this_property": ["HSE06 single point with band energies, 2 runs (20 atoms): 11 s (15 k-points, bands at 1 k-point) and 34 s (30 k-points, bands at 4 k-points) on 16 vCPUs.", "HSE06+SOC single point with band energies (20 atoms, 15 k-points, bands at 1 k-point): 1.7 min on 32 vCPUs (Intel Xeon).", "Together these used 66 vCPU-minutes."]}}